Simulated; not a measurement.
{"formula": "GaAl2As3", "space_group": "Cc", "property": "point defect", "of": {"defect": "Cr on Ga's site"}, "method": {"name": "r²SCAN supercell at one k-point, searched from several starting structures in PBEsol, corrected for its size, and set against HSE06's band edges", "program": "VASP 6.6.1, with our DFT code for the band edges and the permittivity, and pydefect 0.10.1 for the correction", "known_error": "Twenty-nine levels of Ti to Cu, nearly all in tetrahedral semiconductors, were 0.2 eV from measured ones on average, but both in gaps of over 3.5 eV were 0.8 too high; formation energies were 0.5 eV off for Schottky and Frenkel pairs, nearly all in halides, and a like calculation of neutral oxygen vacancies was 0.8 eV off."}, "notes": ["Only the nearest neighbours are listed, so longer bonds may be left out.", "The remaining notes are on the crystal's structure and ground state.", "The gap in r²SCAN is typically 20 to 30% too narrow, by our tests."], "caution": "Some of these results are doubtful; see the notes after them.", "values": {"host_band_gap_eV": 2.08, "stable_charges": [1, 0, -1, -2], "transition_levels": [{"charges": "+1/0", "above_valence_band_eV": 0.36, "below_conduction_band_eV": 1.71}, {"charges": "0/-1", "above_valence_band_eV": 1.15, "below_conduction_band_eV": 0.93}, {"charges": "-1/-2", "above_valence_band_eV": 1.89, "below_conduction_band_eV": 0.19}], "formation_energy_with_fermi_level_at_valence_band_top_eV": {"+1": 1.1, "0": 1.47, "-1": 2.62, "-2": 4.51}, "formation_energy_with_fermi_level_in_mid_gap_eV": 1.47, "growth_for_these_energies": {"favours_the_defect": "most", "chemical_potentials_from_elements_at_0_K_eV": {"Cr": -0.08, "Ga": -0.18}, "in_equilibrium_with": ["solid GaAs from the Materials Project", "solid CrAs from the Materials Project"]}, "unpaired_electrons": {"+1": 2, "0": 3, "-1": 4, "-2": 5}, "capture_of_a_carrier": {"charge_before": -1, "captures": "hole", "zero_phonon_line_eV": 1.15, "relaxation_energy_eV": 0.14, "mean_phonon_energy_meV": 29, "huang_rhys_factor": 4.6, "classical_barrier_to_nonradiative_capture_eV": 1.9, "emission_peak_if_radiative_eV": 1.02, "emission_width_at_300_K_eV": 0.21}}, "structure": {"cell": {"a": 6.948, "b": 12.043, "c": 6.948, "beta": 109.41}, "sites": [["Ga", "4a", 0, 0.0831, 0], ["Al", "4a", 0.0001, 0.2499, 0.4999], ["Al", "4a", 0.4993, 0.0834, 0.4999], ["As", "4a", 0.3745, 0.4166, 0.1248], ["As", "4a", 0.3749, 0.2501, 0.6251], ["As", "4a", 0.3752, 0.0834, 0.125]], "relaxed_in": "r²SCAN", "starting_structure": "a calculated one from the Alexandria database"}, "ground_state": {"method": "r²SCAN", "program": "our DFT code", "energy_above_hull_meV_per_atom": 3, "magnetic_order": "none"}, "notes_on_the_results": {"notes": ["Charges from +3 to −3 were calculated, in a supercell of 48 atoms whose images lie 10.6 Å apart. There, at one mean-value k-point, away from Γ, VASP relaxed 36 defect structures with PBEsol, and then, with r²SCAN, the best at each charge that the defect held. A relaxation stops, often at its first step in the second functional, once it is predicted to gain under 4 meV more in the first or 8 meV in the second, and that gain is counted. One that runs out of steps may have up to 50 meV left. The size correction (after Kumagai and Oba) uses a static permittivity of 11.2.", "Aligned by the mean electrostatic potential, HSE06's valence-band top lies 0.21 eV below r²SCAN's, and its conduction-band bottom 0.08 eV above r²SCAN's, whose gap is 1.79 eV with the supercell's settings. Unless it is said below, a deep level stays put while those edges move, so its depth changes by that edge's shift.", "At a charge of +1, with two unpaired electrons and 80% of the atoms' spin on one Cr, it has 4 As at 2.43 Å, where Ga had 4 As at 2.46 Å. At a charge of 0, with three unpaired electrons and 86% of the atoms' spin on one Cr, it has 4 As at 2.46 Å, where Ga had 4 As at 2.46 Å. At a charge of −1, with four unpaired electrons and 92% of the atoms' spin on one Cr, it has 4 As at 2.49 Å, where Ga had 4 As at 2.46 Å. At a charge of −2, with five unpaired electrons and 91% of the atoms' spin on one Cr, it has 4 As at 2.50 Å, where Ga had 4 As at 2.46 Å.", "These energies put the crystal 3 meV per atom above its competing phases of other formulas, which is within the functional's error, so it is taken as level with them, which narrows the chemical potentials' range or fixes them.", "At a charge of −1 the defect can capture a hole from the valence-band top, which frees 1.15 eV. The atoms then move, by 2.1 amu^½ Å in mass-weighted distance, and give 0.14 eV to phonons, so the emission peaks at 1.02 eV. Of that relaxation, 0.03 eV is the correction for the cell's size, mostly for the ions' polarisation beyond it. The motion and its forces are only those within the cell. By the forces that set off that motion, the phonons' mean energy is 29 meV, and so the Huang–Rhys factor is 4.6. That makes the band 0.15 eV wide at half its height in the cold, and 0.21 eV at 300 K. The two states' parabolas cross 1.9 eV up, which is the classical barrier to capture without light. Any error in HSE06's gap passes into these energies. Stiff modes rule the phonons' mean energy, so the Huang–Rhys factor is a lower bound. This isn't the light of a transition within Cr's own d or f shells, which wasn't calculated. In our tests in GaN, this method's emission peaks were 0.15 to 0.9 eV too low.", "At a charge of +1 at least one starting structure didn't settle, or rearranged the whole cell, and is left out. Where Cr has a partly filled d or f shell, its levels are less sure, since r²SCAN misplaces such a shell. That near the conduction-band bottom, and at so high a charge, (−1/−2) may not lie in the gap at all, given the error of the correction for the cell's size.", "With the Fermi level at the valence-band top, the formation energy is 3.14 eV at a charge of +3. By these runs that charge is never stable, and in a larger cell the defect may not keep it."]}, "run_times": {"this_property": ["Our DFT code, r²SCAN single point (12 atoms, 36 k-points): 12 s on 4 vCPUs (AMD EPYC).", "Our DFT code, HSE06 single point with band energies (12 atoms, 36 k-points, bands at 1 k-point): 69 s on 16 vCPUs (AMD EPYC).", "Our DFT code, r²SCAN single point with band energies (12 atoms, 80 k-points, bands at 4 k-points): 15 s on 4 vCPUs (AMD EPYC).", "Our DFT code, r²SCAN DFPT Γ-point phonons, permittivity and Born charges with their ground state (12 atoms, 4×4×4 k-mesh, 6×6×6 k-mesh for the density and further k-points of its own for the field's response): 83 s on 16 vCPUs (AMD EPYC).", "pydefect, finite-size charge corrections, 39 runs: 2 to 3 s each on 4 vCPUs, summing to 83 s.", "Its runs, timed or not, include those on the perfect crystal, and any on an element, but not those behind its hull of competing phases."]}}